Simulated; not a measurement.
{"formula": "Sc4HfPt5", "space_group": "P4/mmm", "property": "plasma frequency and Fermi velocity", "method": {"name": "r²SCAN", "program": "The DFT code and BoltzTraP2 26.3.1", "known_error": "In our tests on 28 metals, its plasma frequencies missed the measured ones by 13% in the median and were mostly too high, most of all in the magnets Fe and FeSn, at 1.7 and 2.6 times the measured."}, "notes": ["BoltzTraP2 interpolated the bands from 1890 irreducible k-points. The sums over the Fermi surface are at 300 K, without spin–orbit coupling. The plasma frequency is Drude's, unscreened. All electrons are taken to have one mean free path λ, which isn't calculated. Correlations that make electrons heavier are left out."], "values": {"plasma_frequency_eV": 6.27, "rms_fermi_velocity_1e5_m_per_s": 6.43, "resistivity_times_mean_free_path_1e-16_ohm_m2": 8.63, "lowest_plasma_frequency_eV": 5.47, "highest_plasma_frequency_eV": 6.63, "resistivity_times_mean_free_path_along_best_axis_1e-16_ohm_m2": 7.78, "resistivity_times_mean_free_path_along_worst_axis_1e-16_ohm_m2": 11.0}, "structure": {"cell": {"a": 3.292, "c": 16.521}, "sites": [["Sc", "2g", 0, 0, 0.2028], ["Sc", "2g", 0, 0, 0.4007], ["Hf", "1a", 0, 0, 0], ["Pt", "1d", 0.5, 0.5, 0.5], ["Pt", "2h", 0.5, 0.5, 0.0963], ["Pt", "2h", 0.5, 0.5, 0.3008]], "relaxed_in": "r²SCAN", "starting_structure": "a calculated one from the Alexandria database"}, "ground_state": {"method": "r²SCAN", "program": "dft", "energy_above_hull_meV_per_atom": 55, "magnetic_order": "none"}, "notes_on_the_results": {"notes": ["The plasma frequency is 6.63 eV in the ab plane and 5.47 along c, with a root mean square of 6.27. On their own k-mesh, these sums have 0.65 states per eV and atom at the Fermi level.", "The resistivity times λ is 7.78 × 10⁻¹⁶ Ω m² in the ab plane and 11.0 along c, with a harmonic mean of 8.63."]}, "run_times": {"this_property": ["r²SCAN single point with band energies (10 atoms, 288 k-points, bands at 56 k-points): 19 s on 4 vCPUs (AMD EPYC).", "r²SCAN single point with band energies, 9 runs (10 atoms, 288 k-points): from 11 s (bands at 128 k-points) to 31 s (bands at 945 k-points) on 16 vCPUs (AMD EPYC), summing to 3.2 min.", "BoltzTraP2, band interpolation and Boltzmann transport, 5 runs (10 atoms, 10 bands): from 12 s (304 irreducible k-points) to 39 s (1,890 irreducible k-points) on 4 vCPUs (AMD EPYC), summing to 95 s.", "Together these used 59 vCPU-minutes."]}}